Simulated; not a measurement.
{"formula": "C6H9BrN4O", "space_group": "P-1", "property": "Bader charges", "method": {"name": "r²SCAN+rVV10, with Bader's analysis of the density", "program": "our DFT code", "known_error": "In our tests on over 100 crystals, our DFT code's and VASP's mean charges of an element differed by 0.01 e in the median, and by about 0.3 e at most, in perchlorates, where our DFT code's match a calculation with all the electrons."}, "notes": ["Sites are numbered by element in the order of the structure's list, and are given only where an element's atoms differ by 0.05 e or more.", "A Bader charge is not an oxidation state: in a salt it's usually smaller, and in an alloy it also counts how the atoms share the space.", "Our own script averages the atoms' charges, and gives any maximum of the density on a bond between two like atoms of a non-metal or metalloid to those atoms.", "The remaining notes are on the crystal's structure and ground state.", "In a crystal of molecules, the gap in r²SCAN+rVV10 was typically 35 to 45% narrower than by G₀W₀ in our tests."], "values": {"mean_charges_e": {"C": 0.32, "H": 0.38, "O": -1.24, "N": -0.85, "Br": -0.74}, "charges_of_unlike_sites_e": {"C1": 0.5, "C2": 0.46, "C3": 0.06, "C4": 0.03, "C5": 0.46, "C6": 0.43, "H1": 0.12, "H2": 0.58, "H3": 0.16, "H4": 0.6, "H5": 0.57, "H6": 0.15, "H7": 0.49, "H8": 0.15, "H9": 0.59, "N1": -0.87, "N2": -0.78, "N3": -0.86, "N4": -0.88}, "mean_basin_volumes_Å3": {"C": 9.9, "H": 4.0, "O": 20.9, "N": 13.4, "Br": 41.7}}, "structure": {"cell": {"a": 6.903, "b": 8.497, "c": 8.927, "alpha": 112.14, "beta": 111.05, "gamma": 97.1}, "sites": [["C", "2i", 0.2305, 0.2799, 0.4116], ["C", "2i", 0.2318, 0.5814, 0.287], ["C", "2i", 0.2455, 0.5971, 0.4522], ["C", "2i", 0.2474, 0.4594, 0.5098], ["C", "2i", 0.2564, 0.774, 0.5478], ["C", "2i", 0.2663, 0.4748, 0.6753], ["H", "2i", 0.2137, 0.2117, 0.2759], ["H", "2i", 0.24, 0.7776, 0.1898], ["H", "2i", 0.2231, 0.4687, 0.1723], ["H", "2i", 0.2288, 0.9064, 0.0078], ["H", "2i", 0.2433, 0.9882, 0.4688], ["H", "2i", 0.2637, 0.8458, 0.6796], ["H", "2i", 0.2606, 0.2743, 0.7641], ["H", "2i", 0.2778, 0.5855, 0.7923], ["H", "2i", 0.4297, 0.8382, 0.0504], ["O", "2i", 0.2796, 0.8139, 0.0355], ["N", "2i", 0.2338, 0.7388, 0.2871], ["N", "2i", 0.2393, 0.193, 0.5096], ["N", "2i", 0.2498, 0.8557, 0.4449], ["N", "2i", 0.2624, 0.3144, 0.6695], ["Br", "2i", 0.2325, 0.1493, 0.944]], "relaxed_in": "r²SCAN+rVV10", "starting_structure": "a measured one from the Crystallography Open Database"}, "ground_state": {"method": "r²SCAN+rVV10", "program": "our DFT code", "energy_above_hull_meV_per_atom": 219, "magnetic_order": "none"}, "notes_on_the_results": {"notes": ["The remaining notes are on the crystal's structure and ground state.", "Its volume ends 6% smaller than in the measured structure from which it began. The calculation leaves out thermal and zero-point expansion."]}, "run_times": {"this_property": ["Our DFT code, r²SCAN+rVV10 single point with Bader charges (42 atoms, 96 k-points): 28 s on 16 vCPUs (AMD EPYC)."]}}